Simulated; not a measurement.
{"formula": "Ba3In2", "space_group": "C2/c", "property": "electric field gradients and quadrupole couplings", "method": {"name": "r²SCAN", "program": "dft", "known_error": "In our tests on 74 crystals, 83 quadrupole couplings of various elements lay typically 10% from the measured ones, and within 25% four times in five, though small ones can be far off."}, "notes": ["The gradients are for atoms at rest. Vzz is the tensor's principal value of largest size. A coupling is the size of eQVzz/h, for the isotope's tabulated quadrupole moment Q (Stone, IAEA, INDC(NDS)-0833, 2021). A site's number counts its element's sites in the structure's order.", "Spin–orbit coupling is left out, which can move the gradients at and beside In. In our tests it moved some heavy elements' by next to nothing, and Bi's in Bi₂Se₃ by over half."], "caution": "Some of these results are doubtful; see the notes after them.", "structure": {"cell": {"a": 9.595, "b": 9.515, "c": 9.762, "beta": 109.02}, "sites": [["Ba", "4e", 0, 0.1636, 0.25], ["Ba", "8f", 0.2056, 0.4602, 0.9683], ["In", "8f", 0.0966, 0.2129, 0.662]], "relaxed_in": "r²SCAN", "starting_structure": "a calculated one, made by putting other elements into a structure from the Materials Project or the Crystallography Open Database and relaxing it with the learned potential PET-OMat"}, "values": {"sites": {"Ba1": {"Vzz_1e21_V_per_m2": -7.47, "asymmetry": 0.13, "isotope": "137Ba", "quadrupole_coupling_size_MHz": 42.6, "highest_NQR_line_MHz": 21.4}, "Ba2": {"Vzz_1e21_V_per_m2": 6.57, "asymmetry": 0.64, "isotope": "137Ba", "quadrupole_coupling_size_MHz": 37.5, "highest_NQR_line_MHz": 20.0}, "In": {"Vzz_1e21_V_per_m2": -4.91, "asymmetry": 0.73, "Vzz_axis": "towards a neighbouring In", "isotope": "115In", "quadrupole_coupling_size_MHz": 91.6, "highest_NQR_line_MHz": 14.6}}}, "ground_state": {"method": "r²SCAN", "program": "dft", "energy_above_hull_meV_per_atom": 0, "magnetic_order": "none"}, "notes_on_the_results": {"notes": ["By Löwdin's projections, In's p orbital along the axis of Vzz holds 0.77 electrons, and the two across it 0.78 each on average. These counts move charge from anions to cations, so they compare only between sites with like neighbours, and to about 0.03 electron. In our tests an imbalance of under 0.2 electron followed the gradient poorly.", "At Ba1 and Ba2, a coarser mesh of k-points may change the gradient by up to a quarter, or by 0.04 × 10²¹ V/m² where it is small."]}, "run_times": {"this_property": ["r²SCAN single point with electric field gradients, 2 runs (10 atoms): 23 s (484 k-points) and 41 s (1,080 k-points) on 16 vCPUs (AMD EPYC).", "r²SCAN single point (10 atoms, 240 k-points): 20 s on 16 vCPUs (AMD EPYC).", "Together these used 22 vCPU-minutes."]}}